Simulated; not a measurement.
{"formula": "IrTe2Br", "space_group": "R3m", "property": "Mössbauer parameters", "of": {"nucleus": "193Ir"}, "method": {"name": "r²SCAN+rVV10", "program": "dft", "known_error": "These runs use's own PAW data, which differ from the ground state's."}, "notes": ["Spin–orbit coupling is left out, which can move the gradients at and beside Ir and Te. In our tests it moved some heavy elements' by next to nothing, and Bi's in Bi₂Se₃ by over half.", "The remaining notes are on the crystal's structure and ground state.", "With spin–orbit coupling a gap in r²SCAN+rVV10 is usually too narrow, so it needn't be nearer the real one than the gap without."], "caution": "The crystal's structure or ground state is in some doubt; see the notes after the results.", "structure": {"cell": {"a": 4.047, "c": 25.464}, "sites": [["Ir", "3a", 0, 0, 0], ["Te", "3a", 0, 0, 0.3767], ["Te", "3a", 0, 0, 0.611], ["Br", "3a", 0, 0, 0.4771]], "relaxed_in": "r²SCAN+rVV10", "starting_structure": "a calculated one from the Alexandria database"}, "values": {"sites": {"Ir": {"isomer_shift_mm_per_s": -0.36, "quadrupole_splitting_mm_per_s": 2.83, "Vzz_1e21_V_per_m2": 18.3, "asymmetry": 0, "Vzz_axis": "along c"}}}, "ground_state": {"method": "r²SCAN+rVV10", "program": "dft", "energy_above_hull_meV_per_atom": 81, "magnetic_order": "none"}, "notes_on_the_results": {"notes": ["The parameters are for atoms at rest. Velocities are for the γ ray of 73 keV. The splitting has the sign of eQVzz, for the ground level's tabulated quadrupole moment Q of +751 mb (Stone, IAEA, INDC(NDS)-0833, 2021).", "By Löwdin's projections in the DFT code, Ir's d orbitals hold 8.12 electrons, and dxy + dx²−y² − (dxz + dyz)/2 − dz² is +0.01, with z along the axis of Vzz. These counts move charge from anions to cations, so they compare only between sites with like neighbours, and to about 0.03 electron. A positive imbalance makes Vzz more positive, but uneven p orbitals, which aren't counted, often outweigh it.", "The isomer shift is against Ir metal, from the density at the nucleus by a straight line that is fitted to the measured shifts of 7 sites. So few sites make the known error itself unsure, and five of them are complex ions, which we calculated in salts of our own choice.", "The remaining notes are on the crystal's structure and ground state.", "In r²SCAN+rVV10, a gap as narrow as this crystal's is often half the real one, or less."]}, "run_times": {"this_property": ["r²SCAN+rVV10 single point with electric field gradients (4 atoms, 392 k-points): 23 s on 4 vCPUs (Intel Xeon).", "r²SCAN+rVV10 single point (4 atoms, 392 k-points): 22 s on 4 vCPUs (Intel Xeon).", "Together these used 3.0 vCPU-minutes."]}}